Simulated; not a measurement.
{"formula": "C13H10N2O4", "space_group": "P-1", "property": "band gap", "method": {"name": "HSE06, without phonons or spin–orbit coupling, but for the values that name the coupling", "program": "dft", "known_error": ""}, "notes": ["Coordinates of k are in the reciprocal axes of the conventional cell."], "structure": {"cell": {"a": 7.515, "b": 8.141, "c": 9.144, "alpha": 102.4, "beta": 92.67, "gamma": 96.05}, "sites": [["C", "2i", 0.0079, 0.3807, 0.1311], ["C", "2i", 0.0741, 0.7452, 0.9878], ["C", "2i", 0.0955, 0.5151, 0.7783], ["C", "2i", 0.2425, 0.0076, 0.5539], ["C", "2i", 0.2468, 0.8496, 0.5858], ["C", "2i", 0.2614, 0.7736, 0.0194], ["C", "2i", 0.2831, 0.0324, 0.4125], ["C", "2i", 0.2803, 0.5359, 0.8094], ["C", "2i", 0.2888, 0.7164, 0.4747], ["C", "2i", 0.3237, 0.9008, 0.2973], ["C", "2i", 0.3246, 0.7427, 0.3335], ["C", "2i", 0.361, 0.9144, 0.1391], ["C", "2i", 0.3607, 0.6625, 0.9279], ["H", "2i", 0.0331, 0.4192, 0.6838], ["H", "2i", 0.152, 0.3921, 0.152], ["H", "2i", 0.2102, 0.1133, 0.6381], ["H", "2i", 0.2166, 0.8313, 0.6961], ["H", "2i", 0.2906, 0.5909, 0.4967], ["H", "2i", 0.3316, 0.0357, 0.1191], ["H", "2i", 0.3523, 0.6369, 0.2464], ["H", "2i", 0.3626, 0.4544, 0.7392], ["H", "2i", 0.5048, 0.9097, 0.1274], ["H", "2i", 0.5052, 0.6791, 0.9493], ["O", "2i", 0.0172, 0.982, 0.1621], ["O", "2i", 0.1808, 0.2942, 0.4697], ["O", "2i", 0.2075, 0.2017, 0.9366], ["O", "2i", 0.3689, 0.2537, 0.2976], ["N", "2i", 0.046, 0.1516, 0.9233], ["N", "2i", 0.2767, 0.2042, 0.3908]], "relaxed_in": "r²SCAN+rVV10", "starting_structure": "a measured one from the Crystallography Open Database"}, "values": {"band_gap_eV": 3.19, "gap_type": "indirect", "valence_top_at": "zone-boundary point k = (0.5, −0.5, 0.5)", "conduction_bottom_at": "zone-boundary point k = (0, 0, 0.5)", "least_direct_gap_eV": 3.22, "least_direct_gap_at": "zone-boundary point k = (0, 0, 0.5)", "band_gap_with_spin_orbit_eV": 3.19}, "ground_state": {"method": "r²SCAN+rVV10", "program": "dft", "energy_above_hull_meV_per_atom": 443, "band_gap_eV": 2.42, "magnetic_order": "none"}, "notes_on_the_results": {"notes": ["Spin–orbit coupling doesn't change the gap in r²SCAN on this structure, and so is taken not to change HSE06's.", "The remaining notes are on the crystal's structure and ground state.", "Its volume ends 7% smaller than in the measured structure from which it began. The calculation leaves out thermal and zero-point expansion."]}, "run_times": {"this_property": ["HSE06 single point with band energies (58 atoms, 18 k-points, bands at 7 k-points): 21 s on 32 vCPUs (AMD EPYC).", "r²SCAN single point, 2 runs (58 atoms): 7 s (18 k-points) and 18 s (75 k-points) on 16 vCPUs (AMD EPYC).", "r²SCAN single point with band energies, 3 runs (58 atoms, 18 k-points): from 9 s (bands at 15 k-points) to 31 s (bands at 108 k-points) on 16 vCPUs (AMD EPYC), summing to 52 s.", "r²SCAN+SOC single point with band energies (58 atoms, 18 k-points, with a search for the band edges over many further k-points): 25 s on 16 vCPUs (AMD EPYC).", "Together these used 38 vCPU-minutes.", "Of these, the runs added for a study of the band edges with spin–orbit coupling (methods run: r²SCAN, r²SCAN+SOC) used 27 vCPU-minutes.", "A calculation may also rest on runs that weren't added for it."]}}